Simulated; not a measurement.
{"formula": "CdAl4As4Se", "space_group": "R3m", "property": "spin–orbit splittings at the band edges", "method": {"name": "r²SCAN with spin–orbit coupling", "program": "dft", "known_error": "In our tests on 11 semiconductors with no atom heavier than tellurium, r²SCAN's split-off energies were typically 5% under the measured ones (in Carrier and Wei, arXiv:cond-mat/0403409), while its gaps are usually too narrow, and its spin splittings have had only one test against measurement (Sakano et al., arXiv:1205.3005)."}, "notes": ["The bands, and so the gap, were made self-consistent with spin–orbit coupling, with no atom moved.", "Coordinates of k are in the reciprocal axes of the conventional cell.", "The remaining notes are on the crystal's structure and ground state.", "The gap in r²SCAN is typically 20 to 30% too narrow, by our tests."], "caution": "Some of these results are doubtful; see the notes after them.", "structure": {"cell": {"a": 4.05, "c": 50.354}, "sites": [["Cd", "3a", 0, 0, 0], ["Al", "3a", 0, 0, 0.1964], ["Al", "3a", 0, 0, 0.4], ["Al", "3a", 0, 0, 0.5944], ["Al", "3a", 0, 0, 0.7982], ["As", "3a", 0, 0, 0.0512], ["As", "3a", 0, 0, 0.2455], ["As", "3a", 0, 0, 0.4491], ["As", "3a", 0, 0, 0.8473], ["Se", "3a", 0, 0, 0.642]], "relaxed_in": "r²SCAN", "starting_structure": "a calculated one, made by putting other elements into a structure from the Materials Project or the Crystallography Open Database and relaxing it with the learned potential PET-OMat"}, "values": {"r²SCAN_gap_without_the_coupling_eV": 1.94, "r²SCAN_gap_with_the_coupling_eV": 1.84, "valence_top_at": "Γ", "conduction_bottom_at": "zone-boundary point k = (0, 0.5, 1)", "valence_spin_splitting_meV": 0, "valence_spin_splitting_coefficient_α_eV_Å": "under 0.05", "conduction_spin_splitting_meV": 0, "conduction_spin_splitting_coefficient_α_eV_Å": "under 0.05"}, "ground_state": {"method": "r²SCAN", "program": "dft", "energy_above_hull_meV_per_atom": 11, "magnetic_order": "none"}, "notes_on_the_results": {"notes": ["Without the coupling, the valence edge at Γ has three levels within 146 meV. With it, the second pair of levels there lies 89 meV lower than the first, and the third 341 meV lower. The closest fit to one threefold level has a split-off energy of 267 meV. That doesn't count as a value, since without the coupling another level lies only 203 meV beyond them, and may be among those pairs.", "Without the coupling, the conduction edge isn't a threefold level that lies clear of the other bands, so it gets no split-off energy.", "Spins at the valence edge: the band's two branches lie within 1 meV of each other. Near Γ they have no splitting that is linear in k, or one with a coefficient under 0.05 eV Å.", "Spins at the conduction edge: the band's two branches lie within 1 meV of each other. Near the zone-boundary point k = (0, 0.5, 1) they have no splitting that is linear in k, or one with a coefficient under 0.05 eV Å."]}, "run_times": {"this_property": ["r²SCAN+SOC single point with band energies (10 atoms, 49 k-points, with a search for the band edges): 71 s on 16 vCPUs (AMD EPYC)."]}}